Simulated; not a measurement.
{"formula": "La5Ir6In11", "space_group": "Cmmm", "property": "Mössbauer parameters", "of": {"nucleus": "193Ir"}, "method": {"name": "r²SCAN", "program": "dft", "known_error": "These runs use's own PAW data, which differ from the ground state's."}, "notes": ["Spin–orbit coupling is left out, which can move the gradients at and beside Ir and In. In our tests it moved some heavy elements' by next to nothing, and Bi's in Bi₂Se₃ by over half.", "The line was fitted to shifts from −2.26 to +0.26 mm/s, so one outside that range may be further off."], "structure": {"cell": {"a": 15.119, "b": 15.08, "c": 4.477}, "sites": [["La", "2a", 0, 0, 0], ["La", "8q", 0.1329, 0.3216, 0.5], ["Ir", "4i", 0, 0.3993, 0], ["Ir", "8q", 0.0873, 0.1371, 0.5], ["In", "2c", 0.5, 0, 0.5], ["In", "4g", 0.3446, 0, 0], ["In", "4h", 0.2064, 0, 0.5], ["In", "4i", 0, 0.2196, 0], ["In", "8p", 0.1939, 0.1497, 0]], "relaxed_in": "r²SCAN", "starting_structure": "a guess, made by putting other elements into another crystal's structure, and relaxing or resizing it with learned potentials"}, "values": {"sites": {"Ir1": {"isomer_shift_mm_per_s": 0.1, "quadrupole_splitting_mm_per_s": -2.59, "Vzz_1e21_V_per_m2": -16.7, "asymmetry": 0.15, "Vzz_axis": "along b (towards a neighbouring In)"}, "Ir2": {"isomer_shift_mm_per_s": 0.37, "quadrupole_splitting_mm_per_s": 4.8, "Vzz_1e21_V_per_m2": 31.1, "asymmetry": 0.04, "Vzz_axis": "towards a neighbouring La"}}, "mean_isomer_shift_mm_per_s": 0.28}, "ground_state": {"method": "r²SCAN", "program": "dft", "energy_above_hull_meV_per_atom": 0, "magnetic_order": "none"}, "notes_on_the_results": {"notes": ["The parameters are for atoms at rest. Velocities are for the γ ray of 73 keV. The splitting has the sign of eQVzz, for the ground level's tabulated quadrupole moment Q of +751 mb (Stone, IAEA, INDC(NDS)-0833, 2021). A site's number counts its element's sites in the structure's order.", "By Löwdin's projections in the DFT code, Ir1's d orbitals hold 8.14 electrons, and dxy + dx²−y² − (dxz + dyz)/2 − dz² is 0.00, with z along the axis of Vzz; Ir2's d orbitals hold 8.14 electrons, and dxy + dx²−y² − (dxz + dyz)/2 − dz² is −0.12, with z along the axis of Vzz. These counts move charge from anions to cations, so they compare only between sites with like neighbours, and to about 0.03 electron. A positive imbalance makes Vzz more positive, but uneven p orbitals, which aren't counted, often outweigh it.", "The isomer shift is against Ir metal, from the density at the nucleus by a straight line that is fitted to the measured shifts of 7 sites. So few sites make the known error itself unsure, and five of them are complex ions, which we calculated in salts of our own choice."]}, "run_times": {"this_property": ["r²SCAN single point with electric field gradients (22 atoms, 360 k-points): 2.1 min on 4 vCPUs (Intel Xeon).", "r²SCAN single point with electric field gradients on a coarser k-mesh as a check (22 atoms, 192 k-points): 2.9 min on 4 vCPUs (Intel Xeon).", "r²SCAN single point (22 atoms, 192 k-points): 43 s on 16 vCPUs (Intel Xeon).", "Together these used 31 vCPU-minutes."]}}